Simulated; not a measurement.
{"formula": "ZnAuF6", "space_group": "P2_1/c", "property": "effective masses", "method": {"name": "r²SCAN without spin–orbit coupling or phonons, as the bare bands' conductivity masses, averaged over each edge's carriers at 300 K", "program": "The DFT code and BoltzTraP2 26.3.1", "known_error": "We have no test on magnets or on bands as narrow as its electrons' and holes', whose masses depend strongly on the functional, and whose real carriers often hop as small polarons."}, "notes": ["A carrier's mass is the harmonic mean over directions.", "The distance to the next band is the least at one k-point, among the states within 0.1 eV of the edge.", "The masses are averaged over magnetic domains.", "Spin–orbit coupling on its heavy atoms can change the masses markedly.", "The moments are held in their order, which a real crystal may have lost at 300 K. Another order, even of nearly the same energy, can halve or double a heavy mass.", "The remaining notes are on the crystal's structure and ground state.", "r²SCAN can choose the wrong magnetic order, or give one to a crystal that really has none."], "caution": "Some of these results are doubtful; see the notes after them.", "values": {"electron_mass_mₑ": 4.5, "electron_masses_by_direction_mₑ": {"along b": 3.7, "at 9° from the normal to the bc plane": 4.9, "at 9° from c": 5.4}, "electron_density_of_states_mass_mₑ": 4.4, "effective_density_of_conduction_states_at_300_K_per_cm3": 2.3e+20, "distance_to_the_next_conduction_band_of_its_spin_eV": 0.13, "hole_mass_mₑ": 5.8, "hole_masses_by_direction_mₑ": {"along b": 4.1, "at 2° from a": 4.5, "at 2° from the normal to the ab plane": 19}, "hole_density_of_states_mass_mₑ": 7.5, "effective_density_of_valence_states_at_300_K_per_cm3": 5.2e+20, "distance_to_the_next_valence_band_of_its_spin_eV": 0.01}, "structure": {"cell": {"a": 5.245, "b": 5.422, "c": 9.04, "beta": 123.32}, "sites": [["Zn", "2a", 0, 0, 0], ["Au", "2d", 0.5, 0, 0.5], ["F", "4e", 0.0963, 0.2009, 0.4319], ["F", "4e", 0.2749, 0.6915, 0.4404], ["F", "4e", 0.3783, 0.0433, 0.2552]], "relaxed_in": "r²SCAN", "starting_structure": "a calculated one from the Alexandria database"}, "ground_state": {"method": "r²SCAN", "program": "dft", "energy_above_hull_meV_per_atom": 55, "magnetic_order": "antiferromagnetic"}, "notes_on_the_results": {"notes": ["The gap of these bands, 0.81 eV, is well under HSE06's, 2.11, so their edges may be other states than the real ones, or have other shapes.", "The magnetic cell is twice as large as the crystal's primitive cell. That folds the bands, so the next band can be the same one, brought from another wavevector.", "The remaining notes are on the crystal's structure and ground state.", "Without a U, the gap in r²SCAN of a compound with moments on an open d shell can be several times too narrow."]}, "run_times": {"this_property": ["r²SCAN single point with band energies, 5 runs (32 atoms, 96 k-points, spin-polarised): from 45 s (bands at 68 k-points) to 3.5 min (bands at 264 k-points) on 16 vCPUs (AMD EPYC), summing to 11 min.", "BoltzTraP2, band interpolation and Boltzmann transport (32 atoms, 12 bands, 596 irreducible k-points): 10 s on 4 vCPUs (AMD EPYC).", "Together these used 3.0 vCPU-hours."]}}